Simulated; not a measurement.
{"formula": "Hf2N2S", "space_group": "Immm", "property": "point defect", "of": {"defect": "interstitial Hf"}, "method": {"name": "HSE06 supercell at one k-point, with the atoms held where r²SCAN left them after a search in PBEsol, and corrected for its size", "program": "VASP 6.6.1, with our DFT code for the band gap and the permittivities, and pydefect 0.10.1 for the correction"}, "notes": ["Charges from +4 to 0 were calculated, in a supercell of 60 atoms whose images lie 10.7 Å apart. There, at one mean-value k-point, away from Γ, VASP relaxed twelve defect structures with PBEsol, and then, with r²SCAN, the best at each charge that the defect held. A relaxation stops, often at its first step in the second functional, once it is predicted to gain under 4 meV more in the first or 8 meV in the second, and that gain is counted. One that runs out of steps may have up to 50 meV left. The size correction (after Kumagai and Oba) uses a static permittivity of 11 to 45 by axis.", "Each charge's spin was chosen at a k-point that splits degenerate levels, and in PBEsol unless another came close there, so a higher one may be the true one. Only its likeliest places were calculated, so a lower one may have been missed. Only the nearest neighbours are listed, so longer bonds may be left out.", "The remaining notes are on the crystal's structure and ground state.", "A real form can lie above another if it is made at high pressure or temperature. DFT can also misrank two forms, as r²SCAN puts rutile above anatase, and hcp Co above bcc.", "The gap in r²SCAN is typically 20 to 30% too narrow, by our tests."], "caution": "Some of these results are doubtful; see the notes after them.", "structure": {"cell": {"a": 3.504, "b": 4.13, "c": 11.454}, "sites": [["Hf", "4i", 0, 0, 0.174], ["N", "4j", 0.5, 0, 0.2786], ["S", "2b", 0, 0.5, 0.5]], "relaxed_in": "r²SCAN", "starting_structure": "a calculated one from the Materials Project"}, "values": {"host_band_gap_eV": 3.2, "stable_charges": [4, 3, 2, 1, 0], "further_charges_may_be_stable": true, "transition_levels": [{"charges": "+4/+3", "above_valence_band_eV": 0.96, "below_conduction_band_eV": 2.24}, {"charges": "+3/+2", "above_valence_band_eV": 1.32, "below_conduction_band_eV": 1.88}, {"charges": "+2/+1", "above_valence_band_eV": 2.31, "below_conduction_band_eV": 0.9}, {"charges": "+1/0", "above_valence_band_eV": 2.92, "below_conduction_band_eV": 0.29}]}, "ground_state": {"method": "r²SCAN", "program": "our DFT code", "energy_above_hull_meV_per_atom": 44, "magnetic_order": "none"}, "notes_on_the_results": {"notes": ["VASP then ran HSE06 on five of the defect's structures and on the perfect cell, with the atoms held. Those are the states that were stable in r²SCAN or might become so, with any other spin that lay lowest in PBEsol but that neither of the two could hold, and the hybrid hasn't tested any other charge. The valence-band top is the perfect cell's highest level, moved by r²SCAN's step from its k-point to the true top, and the gap of 3.2 eV is HSE06's by our DFT code. These values leave out spin–orbit coupling, which hardly changes the ground state's gap.", "As the Fermi level rises through the gap, the defect's charge goes from +4 to +3, then +2, then +1, then 0. (+4/+3) lies 0.96 eV above the valence-band top and 2.24 eV below the conduction-band bottom. (+3/+2) lies 1.32 eV above the valence-band top and 1.88 eV below the conduction-band bottom. (+2/+1) lies 2.31 eV above the valence-band top and 0.90 eV below the conduction-band bottom. (+1/0) lies 2.92 eV above the valence-band top and 0.29 eV below the conduction-band bottom. No negative state was found to be stable in the gap.", "Counting from the valence-band top, the study from r²SCAN's energies, in the same gap, has (+4/+3) at 0.99 eV; (+3/+2) at 1.31 eV; (+2/+1) at 2.19 eV; (+1/0) at 2.76 eV. Not all of that study's levels are settled.", "At a charge of +4, it has 2 N at 2.20 Å and 4 S at 2.57 Å. At a charge of +3, with one unpaired electron and 55% of the atoms' spin on one Hf, it has 2 N at 2.30 Å and 4 S at 2.60 Å. At a charge of +2, it has 2 N at 2.35 Å and 4 S at 2.62 Å. At a charge of +1, with one unpaired electron and 66% of the atoms' spin on one Hf, it has 2 N at 2.35 Å and 4 S at 2.66 Å. At a charge of 0, it has 2 N at 2.35 Å and 4 S at 2.67 Å.", "Where Hf has a partly filled d or f shell, its levels are less sure, since its structures and spins come from semilocal functionals, and a hybrid too can misplace such a shell. No run was made at a negative charge, since the search stops where PBEsol shows no level of the defect's own for more electrons, so such a state isn't ruled out.", "HSE06 often makes so wide a gap too narrow, by a few tenths of an eV or, in the widest, by over 2 eV, so levels may lie further from one edge or both than is given, and one just inside the true gap may be missed.", "The remaining notes are on the crystal's structure and ground state.", "The crystal lies 44 meV per atom above another structure of this formula, one built by analogy with a form of Zr₂N₂S, in space group P6_3/mmc."], "on_the_method": {"known_error": "This sort of defect wasn't checked systematically, but donors' levels deeper than 0.1 eV were 0.3 eV from measured ones on average, and anion vacancies' 0.5 eV."}}, "run_times": {"this_property": ["Our DFT code, r²SCAN single point (5 atoms, 144 k-points): 6 s on 4 vCPUs (AMD EPYC).", "Our DFT code, HSE06 single point with band energies (5 atoms, 144 k-points, bands at 3 k-points): 44 s on 16 vCPUs (AMD EPYC).", "Our DFT code, r²SCAN single point with band energies (5 atoms, 243 k-points, bands at 4 k-points): 6 s on 4 vCPUs (AMD EPYC).", "Our DFT code, r²SCAN DFPT Γ-point phonons, permittivity and Born charges with their ground state (5 atoms, 200 k-points, further k-points of its own for the field's response): 25 s on 16 vCPUs (AMD EPYC).", "pydefect, finite-size charge corrections, 18 runs: 2 to 3 s each on 4 vCPUs, summing to 37 s.", "Its runs, timed or not, include those on the perfect crystal, and the semilocal search for the defect's structures."]}}